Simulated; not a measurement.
{"formula": "HfS2", "space_group": "P-3m1", "property": "pair of antisites", "of": {"defect": "Hf and S on each other's sites", "ends_as": "another defect, in which an exchanged atom lies far from the site that it was given", "charge": 0}, "method": {"name": "r²SCAN+rVV10 supercell, relaxed in a fixed cell", "program": "dft", "known_error": "It wasn't checked against measurement; in seven tests a larger cell changed it by up to 0.34 eV, and may change it by more where the two atoms aren't neighbours or leave their sites."}, "notes": ["Two nearby atoms of unlike elements, from among Hf and S, were exchanged in a supercell of 72 atoms that repeats every 11.8 Å, and all atoms were relaxed in the fixed cell.", "This functional tends to spread electrons that may really be localised, with a distortion and a deep level, and no starting structure was made to localise one.", "Only the neutral defect was calculated, though in a crystal with a gap a charged one may cost less.", "The values leave out spin–orbit coupling.", "The remaining notes are on the crystal's structure and ground state.", "The gap in r²SCAN+rVV10 is typically 20 to 30% too narrow, by our tests."], "caution": "The crystal's structure or ground state is in some doubt; see the notes after the results.", "structure": {"cell": {"a": 3.63, "c": 5.879}, "sites": [["Hf", "1a", 0, 0, 0], ["S", "2d", "1/3", "2/3", 0.2446]], "relaxed_in": "r²SCAN+rVV10", "starting_structure": "a calculated one from the Materials Project"}, "values": {"energy_to_exchange_two_nearby_atoms_eV": 10.06}, "ground_state": {"method": "r²SCAN+rVV10", "program": "dft", "energy_above_hull_meV_per_atom": 0, "magnetic_order": "none"}, "notes_on_the_results": {"notes": ["The cheapest pair that stays exchanged is Hf–S (4.91 Å), whose exchange takes 10.06 eV.", "The exchanged S ends 1.4 Å and the exchanged Hf ends 1.7 Å from the site that it was given, so the energy is that of what the swap turns into, and not of a plain pair of antisites. The distances that shorten by 0.4 Å or more, to under 3.6 Å, are 3 Hf–S from 3.66 to 2.39 Å and 2 Hf–Hf from 4.91 to 3.59 Å. Besides, 1 S and 1 Hf move by 1.4 to 1.7 Å.", "The crystal's gap in r²SCAN+rVV10 is 1.33 eV, and the swap leaves 2.0 electrons in it, about 0.4 eV above the valence band, and 2.0 electrons in the conduction band or near it. Further filled levels lie up to about 0.2 eV above the valence band. Electrons or holes crowd the band of so small a cell, and an estimate of that, 0.03 eV, has been taken off the energy. Even so, the swap's energy can lie 0.5 eV from a lone one's.", "A learned potential (PET-OMat) gave DFT its first guesses, and found no other low minimum by pushing the atoms around this pair, leaving aside any in which it goes back. Also relaxed: Hf–S (4.43 Å), 0.14 eV higher. Hf–S (2.54 Å) doesn't count, since on relaxing one of the two atoms goes back to its own site. The relaxation kept any symmetry that the pair has, which may be all that stops its atoms from going back.", "The remaining notes are on the crystal's structure and ground state.", "Only estimates put some other structures of this formula higher, so one may still be lower. They rest on stored DFT results in the DFT code's r²SCAN, shifted by a fit to the scale of the DFT code's r²SCAN+rVV10. Only the shift depends on structures that a learned potential relaxed."]}, "run_times": {"this_property": ["The learned potential PET-OMat, relaxations of a supercell with an antisite pair, 2 runs (72 atoms): 38 s (1 defect position) and 65 s (2 defect positions) on 16 vCPUs.", "r²SCAN+rVV10 relaxation in a fixed cell, 5 runs (72 atoms, 2×2×2 k-mesh): from 5.4 min (6 steps) to 63 min (spin-polarised, 30 steps) on 16 vCPUs, summing to 2.6 h.", "r²SCAN+rVV10 single point, 8 runs (72 atoms): from 2.0 min (2×2×2 k-mesh, spin-polarised) to 5.7 min (12 k-points, spin-polarised) on 16 vCPUs, summing to 29 min.", "r²SCAN+rVV10 single point, 2 runs (3 atoms): 3 s (288 k-points) and 3 s (192 k-points) on 4 vCPUs (AMD EPYC).", "Together these used 50 vCPU-hours.", "Its runs, timed or not, include those on the perfect crystal."]}}